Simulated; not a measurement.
{"formula": "YPt2O6", "space_group": "P-31m", "property": "plasma frequency and Fermi velocity", "method": {"name": "r²SCAN", "program": "The DFT code and BoltzTraP2 26.3.1", "known_error": "In our tests on 28 metals, its plasma frequencies missed the measured ones by 13% in the median and were mostly too high, most of all in the magnets Fe and FeSn, at 1.7 and 2.6 times the measured."}, "notes": ["BoltzTraP2 interpolated the bands from 613 irreducible k-points. The sums over the Fermi surface are at 300 K, without spin–orbit coupling. The plasma frequency is Drude's, unscreened. All electrons are taken to have one mean free path λ, which isn't calculated. Correlations that make electrons heavier are left out.", "These are the figures of the magnetic order that is given, and can change much with that order.", "The remaining notes are on the crystal's structure and ground state.", "Without a U, r²SCAN can turn an insulating oxide or halide with moments into a metal.", "r²SCAN can give a metal moments that are too large, or that the real one lacks, and can choose the wrong order."], "caution": "The crystal's structure or ground state is in some doubt; see the notes after the results.", "values": {"plasma_frequency_eV": 1.41, "rms_fermi_velocity_1e5_m_per_s": 1.32, "resistivity_times_mean_free_path_1e-16_ohm_m2": 34.2, "lowest_plasma_frequency_eV": 1.15, "highest_plasma_frequency_eV": 1.81, "resistivity_times_mean_free_path_along_best_axis_1e-16_ohm_m2": 21.1, "resistivity_times_mean_free_path_along_worst_axis_1e-16_ohm_m2": 49.5, "spin_polarisation_of_current_percent": -95}, "structure": {"cell": {"a": 5.212, "c": 4.793}, "sites": [["Y", "1a", 0, 0, 0], ["Pt", "2d", "1/3", "2/3", 0.5], ["O", "6k", 0.3546, 0, 0.2778]], "relaxed_in": "r²SCAN", "starting_structure": "a calculated one from the Alexandria database"}, "ground_state": {"method": "r²SCAN", "program": "dft", "energy_above_hull_meV_per_atom": 97, "magnetic_order": "ferromagnetic"}, "notes_on_the_results": {"notes": ["The plasma frequency is 1.15 eV in the ab plane and 1.81 along c, with a root mean square of 1.41.", "The resistivity times λ is 49.5 × 10⁻¹⁶ Ω m² in the ab plane and 21.1 along c, with a harmonic mean of 34.2.", "The mean plasma frequency is 0.22 eV for the majority spin and 1.39 eV for the minority spin, which add in squares. In these sums the two spins have 0.02 and 0.53 states per eV and atom, with root-mean-square velocities of 1.03 and 1.33 × 10⁵ m/s. With one relaxation time, the current's spin polarisation is 95%, in favour of the minority spin.", "The remaining notes are on the crystal's structure and ground state.", "The Pt ions lie on a symmetry axis and, by a rough count from the net moment, may have their d level partly filled. Uniform strains that split it led to no clearly lower state, but no run started from a Jahn–Teller distortion that alternates from ion to ion. So r²SCAN could have missed a gap that needs such a distortion, or an order of the orbitals or charges.", "Spin–orbit coupling takes the ground state's density of states at the Fermi level from 0.57 to 0.82 per eV per atom. So large a change may come from a sharp peak, and is then unreliable.", "Spin–orbit coupling takes the ground state's largest spin moment from 0.16 to 0.09 μB."]}, "run_times": {"this_property": ["r²SCAN single point with band energies, 5 runs (9 atoms, 1,100 k-points, spin-polarised): from 13 s (bands at 252 k-points) to 19 s (bands at 613 k-points) on 16 vCPUs (AMD EPYC), summing to 80 s.", "BoltzTraP2, band interpolation and Boltzmann transport, 3 runs (9 atoms, 8 bands): from 4 s (95 irreducible k-points) to 5 s (613 irreducible k-points) on 4 vCPUs (AMD EPYC), summing to 14 s.", "Together these used 22 vCPU-minutes."]}}